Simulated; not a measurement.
{"material": "Sr₀.₅Pb₀.₅ZrO₃/BiScO₃ on BiScO₃(001)", "family": "junctions of perovskite oxides", "design": {"substrate": "BiScO3", "face": "001", "first": "Sr0.5Pb0.5ZrO3", "second": "BiScO3"}, "junction": "Sr₀.₅Pb₀.₅ZrO₃/BiScO₃ on BiScO₃(001)", "structure": "perovskite", "substrate": "BiScO₃", "face": "(001)", "method": {"program": "dft", "version": "0.2.0 for most permittivities and relaxations of superlattices", "settings": "PAW at 520 eV. Each layer is relaxed in r²SCAN as a strained bulk crystal. Its band edges are those of a dielectric-dependent hybrid, which is PBE0 with its share of exact exchange set once to the inverse of the layer's electronic permittivity in r²SCAN. r²SCAN adds the shifts from a finer k-mesh and from spin–orbit coupling. The potentials at the atoms of an r²SCAN superlattice line up the two layers, whose middles are held while the interfaces relax, and the barriers are the mean of its two interfaces'."}, "check_against_measurements": {"summary": "The barrier for holes was compared with five measured junctions (Schafranek et al., 2011; Treske et al., 2015; Baniecki et al., 2017; Kim et al., 2019; Hoffmann et al., 2026), which are too few for a verdict. Two of the five are photoemission values that their authors think 0.3 and 0.4 eV too small, and two more junctions were left out since laboratories disagree. Its mean error was 0.58 eV in a value, more than the measured values' mean size of 0.34 eV, and 0.43 eV in a change between two junctions, which beats predicting no change (0.73 eV) only through one of the five. Two barriers calculated as 1.1 eV were measured as 0.16 and 0.30 eV, and one calculated as −0.54 eV as 0.15 eV. HSE06, which hadn't been chosen beforehand, did better on the same five, with 0.37 eV in a value and 0.16 eV in a change. The barrier for electrons did worse than predicting no change, with a mean error of 1.2 eV on six junctions, whose values were derived from valence offsets and gaps, or from tunnelling fits that their authors call underestimates (Kim et al., 2017 and 2019; Cho et al., 2021). Alloys and the gaps are unchecked.", "properties": {"barrier for holes": {"bar": "missed, with too few cases, an error in a change of 0.43 eV, against a bar of 0.35 and 0.73 for predicting no change, and an error in a value of 0.58 eV, against a bar of 0.17", "least_change_taken_as_resolved": "0.75 eV"}}, "failed": {"barrier for electrons": "an error in a change of 0.83 eV, against a bar of 0.13 and 0.27 for predicting no change"}}, "warnings": "An alloy is one small ordered cell, the interfaces are undoped, and the atoms don't vibrate. Whether a layer could be grown, or would relax its strain, separate or take another structure, is untested. Each bulk layer keeps a centre of inversion, so a ferroelectric is calculated unpolarised. The superlattice's free planes can polarise. In five junctions with a titanate, barring their moves in the plane changed the r²SCAN line-up by up to 0.05 eV. Relaxed in the DFT code's r²SCAN, eleven alloys' lattice constants lay from 0.1% below to 0.8% above the interpolated ones, so an alloy's strains can be out by that much. Two B cations in equal amounts are in rock-salt order, whose gap may be far from a random alloy's. The layers share an AO plane at one interface and a BO₂ plane at the other, and the barriers are the mean of the two. Those planes leave no charge even where the cations' valences differ, so any electron gas is left out.", "definitions": "The barrier for electrons is the second layer's conduction edge less the first's, and that for holes is the first's valence edge less the second's. Of the four methods, the last is the result, and the only one that the check against measurements speaks of. The substrate only sets the lattice in the plane. Strain is positive under tension, against a lattice that in an alloy is interpolated linearly between calculated ones.", "barriers_from_the_first_layer_into_the_second_eV": {"r²SCAN": {"electrons": -0.186, "holes": 0.216}, "HSE06": {"electrons": -0.286, "holes": 0.216}, "dielectric-dependent hybrid": {"electrons": -0.37, "holes": 0.088}, "that hybrid with spin–orbit coupling": {"electrons": -0.752, "holes": 0.125}}, "calculated_alignment": "staggered (type II)", "layers": [{"material": "Sr₀.₅Pb₀.₅ZrO₃", "is_an_ordered_model_of_an_alloy": true, "strains_along_the_cell_vectors_in_the_plane_percent": [-2.26, -2.26], "principal_strains_in_the_plane_percent": [-2.26, -2.26], "strain_along_the_growth_percent": 2.01, "mean_bonds_A": {"Zr–O": 2.091}, "mean_B_O_B_angles_degrees": {"in the plane": 153.2, "across the plane": 161.2}, "electronic_permittivity_r2scan": 5.06, "share_of_exact_exchange": 0.198, "orbitals_of_the_edges_r2scan": {"valence": {"O 2p": 0.747, "Pb 6s": 0.244}, "conduction": {"O 2p": 0.015, "Zr 4d": 0.949, "Pb 6p": 0.031}}, "gap_eV": {"r²SCAN": 3.217, "HSE06": 3.95, "dielectric-dependent hybrid": 4.265, "that hybrid with spin–orbit coupling": 4.115}, "structure_before_relaxing_A": {"symbols": ["O", "O", "O", "O", "O", "O", "O", "O", "O", "O", "O", "O", "Zr", "Zr", "Zr", "Zr", "Sr", "Pb", "Sr", "Pb"], "cell": [[5.697, 0.0, 0.0], [0.0, 5.697, 0.0], [0.0, 0.0, 8.357069]], "positions": [[1.281825, 1.566675, -0.208938], [4.130325, 1.281825, 0.208938], [1.566675, 4.415175, -0.208938], [4.415175, 4.130325, 0.208938], [0.284834, 0.0, 2.089267], [2.563666, 2.8485, 2.089267], [1.281825, 1.566675, 4.387473], [4.130325, 1.281825, 3.969596], [1.566675, 4.415175, 4.387473], [4.415175, 4.130325, 3.969596], [-0.284834, 0.0, 6.267802], [3.133334, 2.8485, 6.267802], [0.0, 0.0, 0.0], [2.8485, 2.8485, 0.0], [0.0, 0.0, 4.178535], [2.8485, 2.8485, 4.178535], [2.8485, 0.0, 2.089267], [0.0, 2.8485, 2.089267], [2.8485, 0.0, 6.267802], [0.0, 2.8485, 6.267802]]}, "structure_after_relaxing_A": {"symbols": ["O", "O", "O", "O", "O", "O", "O", "O", "O", "O", "O", "O", "Zr", "Zr", "Zr", "Zr", "Sr", "Pb", "Sr", "Pb"], "cell": [[5.697, 0.0, 0.0], [0.0, 5.697, 0.0], [0.0, 0.0, 8.409037]], "positions": [[1.164706, 1.685127, 8.095695], [3.967157, 1.121421, 0.201441], [1.729843, 4.575579, 8.207596], [4.532294, 4.011873, 0.313342], [0.333418, 0.093389, 2.102259], [2.500872, 2.880104, 2.102259], [1.164706, 1.685127, 4.51786], [3.967157, 1.121421, 4.003077], [1.729843, 4.575579, 4.405959], [4.532294, 4.011873, 3.891177], [5.363582, -0.093389, 6.306778], [3.196128, 2.816896, 6.306778], [-0.0, -0.0, -0.0], [2.8485, 2.8485, -0.0], [-0.0, -0.0, 4.204518], [2.8485, 2.8485, 4.204518], [2.877508, -0.144969, 2.102259], [0.017685, 2.739993, 2.102259], [2.819492, 0.144969, 6.306778], [-0.017685, 2.957007, 6.306778]]}}, {"material": "BiScO₃", "is_an_ordered_model_of_an_alloy": false, "strains_along_the_cell_vectors_in_the_plane_percent": [0.0, 0.0], "principal_strains_in_the_plane_percent": [0.0, 0.0], "strain_along_the_growth_percent": -0.16, "mean_bonds_A": {"Sc–O": 2.121}, "mean_B_O_B_angles_degrees": {"in the plane": 143.6, "across the plane": 142.8}, "electronic_permittivity_r2scan": 6.05, "share_of_exact_exchange": 0.165, "orbitals_of_the_edges_r2scan": {"valence": {"O 2p": 0.789, "Sc 4s": 0.006, "Sc 3d": 0.02, "Bi 6s": 0.156, "Bi 6p": 0.023}, "conduction": {"O 2s": 0.134, "O 2p": 0.118, "Sc 3s": 0.005, "Sc 4s": 0.014, "Sc 3d": 0.204, "Bi 6p": 0.523}}, "gap_eV": {"r²SCAN": 3.247, "HSE06": 3.88, "dielectric-dependent hybrid": 3.983, "that hybrid with spin–orbit coupling": 3.488}, "structure_before_relaxing_A": {"symbols": ["O", "O", "O", "O", "O", "O", "O", "O", "O", "O", "O", "O", "Sc", "Sc", "Sc", "Sc", "Bi", "Bi", "Bi", "Bi"], "cell": [[5.697, 0.0, 0.0], [0.0, 5.697, 0.0], [0.0, 0.0, 8.057]], "positions": [[1.281825, 1.566675, -0.201419], [4.130325, 1.281825, 0.201419], [1.566675, 4.415175, -0.201419], [4.415175, 4.130325, 0.201419], [0.284858, 0.0, 2.01425], [2.563642, 2.8485, 2.01425], [1.281825, 1.566675, 4.229919], [4.130325, 1.281825, 3.827081], [1.566675, 4.415175, 4.229919], [4.415175, 4.130325, 3.827081], [-0.284858, 0.0, 6.04275], [3.133358, 2.8485, 6.04275], [0.0, 0.0, 0.0], [2.8485, 2.8485, 0.0], [0.0, 0.0, 4.0285], [2.8485, 2.8485, 4.0285], [2.8485, 0.0, 2.01425], [0.0, 2.8485, 2.01425], [2.8485, 0.0, 6.04275], [0.0, 2.8485, 6.04275]]}, "structure_after_relaxing_A": {"symbols": ["O", "O", "O", "O", "O", "O", "O", "O", "O", "O", "O", "O", "Sc", "Sc", "Sc", "Sc", "Bi", "Bi", "Bi", "Bi"], "cell": [[5.697, 0.0, 0.0], [0.0, 5.697, 0.0], [0.0, 0.0, 8.04404]], "positions": [[1.068985, 1.7568, 7.595729], [3.917485, 1.0917, 0.448311], [1.779515, 4.6053, 7.595729], [4.628015, 3.9402, 0.448311], [0.65418, 0.176827, 2.01101], [2.19432, 3.025327, 2.01101], [1.068985, 1.7568, 4.470331], [3.917485, 1.0917, 3.573709], [1.779515, 4.6053, 4.470331], [4.628015, 3.9402, 3.573709], [5.04282, -0.176827, 6.03303], [3.50268, 2.671673, 6.03303], [0.0, -0.0, -0.0], [2.8485, 2.8485, -0.0], [0.0, -0.0, 4.02202], [2.8485, 2.8485, 4.02202], [2.891847, -0.20082, 2.01101], [-0.043347, 2.64768, 2.01101], [2.805153, 0.20082, 6.03303], [0.043347, 3.04932, 6.03303]]}}], "superlattice": {"thicknesses_A": {"BiScO₃": 22.1, "Sr₀.₅Pb₀.₅ZrO₃": 27.3}, "atoms_held": [1, 3, 6, 8, 11, 14, 17, 20, 23, 26, 29, 31, 34, 36, 39, 42, 45, 48, 51, 53, 56, 59, 63, 66, 70, 73, 76, 79, 82, 85, 89, 92, 95, 98, 102, 105, 108, 111, 115, 118], "structure_before_relaxing_A": {"symbols": ["O", "O", "O", "O", "O", "O", "O", "O", "O", "O", "O", "O", "O", "O", "O", "O", "O", "O", "O", "O", "O", "O", "O", "O", "O", "O", "O", "O", "O", "O", "O", "O", "O", "Sc", "Sc", "Sc", "Sc", "Sc", "Sc", "Sc", "Sc", "Sc", "Sc", "Sc", "Bi", "Bi", "Bi", "Bi", "Bi", "Bi", "Bi", "Bi", "Bi", "Bi", "Bi", "O", "O", "O", "O", "O", "O", "O", "O", "O", "O", "O", "O", "O", "O", "O", "O", "O", "O", "O", "O", "O", "O", "O", "O", "O", "O", "O", "O", "O", "O", "O", "O", "O", "O", "O", "O", "O", "O", "O", "Zr", "Zr", "Zr", "Zr", "Zr", "Zr", "Zr", "Zr", "Zr", "Zr", "Zr", "Zr", "Zr", "Sr", "Sr", "Sr", "Pb", "Pb", "Pb", "Sr", "Sr", "Sr", "Sr", "Pb", "Pb", "Pb"], "cell": [[5.697, 0.0, 0.0], [0.0, 5.697, 0.0], [0.0, 0.0, 49.45048]], "positions": [[1.068985, 1.7568, 49.002169], [1.068985, 1.7568, 7.595729], [1.068985, 1.7568, 15.639769], [3.917485, 1.0917, 8.492351], [3.917485, 1.0917, 16.536391], [1.779515, 4.6053, 49.002169], [1.779515, 4.6053, 7.595729], [1.779515, 4.6053, 15.639769], [4.628015, 3.9402, 8.492351], [4.628015, 3.9402, 16.536391], [0.65418, 0.176827, 2.01101], [0.65418, 0.176827, 10.05505], [0.65418, 0.176827, 18.09909], [2.19432, 3.025327, 2.01101], [2.19432, 3.025327, 10.05505], [2.19432, 3.025327, 18.09909], [1.068985, 1.7568, 4.470331], [1.068985, 1.7568, 12.514371], [1.068985, 1.7568, 20.558411], [3.917485, 1.0917, 3.573709], [3.917485, 1.0917, 11.617749], [3.917485, 1.0917, 19.661789], [1.779515, 4.6053, 4.470331], [1.779515, 4.6053, 12.514371], [1.779515, 4.6053, 20.558411], [4.628015, 3.9402, 3.573709], [4.628015, 3.9402, 11.617749], [4.628015, 3.9402, 19.661789], [5.04282, 5.520173, 6.03303], [5.04282, 5.520173, 14.07707], [3.50268, 2.671673, 6.03303], [3.50268, 2.671673, 14.07707], [3.50268, 2.671673, 22.12111], [0.0, 0.0, 0.0], [0.0, 0.0, 8.04404], [0.0, 0.0, 16.08808], [2.8485, 2.8485, 8.04404], [2.8485, 2.8485, 16.08808], [0.0, 0.0, 4.02202], [0.0, 0.0, 12.06606], [0.0, 0.0, 20.1101], [2.8485, 2.8485, 4.02202], [2.8485, 2.8485, 12.06606], [2.8485, 2.8485, 20.1101], [2.891847, 5.49618, 2.01101], [2.891847, 5.49618, 10.05505], [2.891847, 5.49618, 18.09909], [5.653653, 2.64768, 2.01101], [5.653653, 2.64768, 10.05505], [5.653653, 2.64768, 18.09909], [2.805153, 0.20082, 6.03303], [2.805153, 0.20082, 14.07707], [0.043347, 3.04932, 6.03303], [0.043347, 3.04932, 14.07707], [0.043347, 3.04932, 22.12111], [1.164706, 1.685127, 23.910027], [1.164706, 1.685127, 32.319064], [1.164706, 1.685127, 40.728101], [3.967157, 1.121421, 24.42481], [3.967157, 1.121421, 32.833847], [3.967157, 1.121421, 41.242884], [3.967157, 1.121421, 0.201441], [1.729843, 4.575579, 24.021928], [1.729843, 4.575579, 32.430965], [1.729843, 4.575579, 40.840002], [4.532294, 4.011873, 24.536711], [4.532294, 4.011873, 32.945748], [4.532294, 4.011873, 41.354785], [4.532294, 4.011873, 0.313342], [0.333418, 0.093389, 26.325628], [0.333418, 0.093389, 34.734665], [0.333418, 0.093389, 43.143702], [2.500872, 2.880104, 26.325628], [2.500872, 2.880104, 34.734665], [2.500872, 2.880104, 43.143702], [1.164706, 1.685127, 28.741229], [1.164706, 1.685127, 37.150266], [1.164706, 1.685127, 45.559303], [3.967157, 1.121421, 28.226446], [3.967157, 1.121421, 36.635483], [3.967157, 1.121421, 45.04452], [1.729843, 4.575579, 28.629328], [1.729843, 4.575579, 37.038365], [1.729843, 4.575579, 45.447402], [4.532294, 4.011873, 28.114546], [4.532294, 4.011873, 36.523583], [4.532294, 4.011873, 44.93262], [5.363582, 5.603611, 22.12111], [5.363582, 5.603611, 30.530147], [5.363582, 5.603611, 38.939184], [5.363582, 5.603611, 47.348221], [3.196128, 2.816896, 30.530147], [3.196128, 2.816896, 38.939184], [3.196128, 2.816896, 47.348221], [0.0, 0.0, 24.223369], [0.0, 0.0, 32.632406], [0.0, 0.0, 41.041443], [2.8485, 2.8485, 24.223369], [2.8485, 2.8485, 32.632406], [2.8485, 2.8485, 41.041443], [2.8485, 2.8485, 0.0], [0.0, 0.0, 28.427887], [0.0, 0.0, 36.836924], [0.0, 0.0, 45.245961], [2.8485, 2.8485, 28.427887], [2.8485, 2.8485, 36.836924], [2.8485, 2.8485, 45.245961], [2.877508, 5.552031, 26.325628], [2.877508, 5.552031, 34.734665], [2.877508, 5.552031, 43.143702], [0.017685, 2.739993, 26.325628], [0.017685, 2.739993, 34.734665], [0.017685, 2.739993, 43.143702], [2.819492, 0.144969, 22.12111], [2.819492, 0.144969, 30.530147], [2.819492, 0.144969, 38.939184], [2.819492, 0.144969, 47.348221], [5.679315, 2.957007, 30.530147], [5.679315, 2.957007, 38.939184], [5.679315, 2.957007, 47.348221]]}, "structure_after_relaxing_A": {"symbols": ["O", "O", "O", "O", "O", "O", "O", "O", "O", "O", "O", "O", "O", "O", "O", "O", "O", "O", "O", "O", "O", "O", "O", "O", "O", "O", "O", "O", "O", "O", "O", "O", "O", "Sc", "Sc", "Sc", "Sc", "Sc", "Sc", "Sc", "Sc", "Sc", "Sc", "Sc", "Bi", "Bi", "Bi", "Bi", "Bi", "Bi", "Bi", "Bi", "Bi", "Bi", "Bi", "O", "O", "O", "O", "O", "O", "O", "O", "O", "O", "O", "O", "O", "O", "O", "O", "O", "O", "O", "O", "O", "O", "O", "O", "O", "O", "O", "O", "O", "O", "O", "O", "O", "O", "O", "O", "O", "O", "O", "Zr", "Zr", "Zr", "Zr", "Zr", "Zr", "Zr", "Zr", "Zr", "Zr", "Zr", "Zr", "Zr", "Sr", "Sr", "Sr", "Pb", "Pb", "Pb", "Sr", "Sr", "Sr", "Sr", "Pb", "Pb", "Pb"], "cell": [[5.697, 0.0, 0.0], [0.0, 5.697, 0.0], [0.0, 0.0, 49.45048]], "positions": [[1.135255, 1.721172, 49.119561], [1.068985, 1.7568, 7.595729], [1.052322, 1.765139, 15.650871], [3.917485, 1.0917, 8.492351], [3.90302, 1.082979, 16.544969], [1.797843, 4.622352, 49.180425], [1.779515, 4.6053, 7.595729], [1.769154, 4.604417, 15.633098], [4.628015, 3.9402, 8.492351], [4.625471, 3.944339, 16.554759], [0.637828, 0.20577, 2.025133], [0.65418, 0.176827, 10.05505], [0.646133, 0.22596, 18.083744], [2.228099, 3.004056, 2.025432], [2.19432, 3.025327, 10.05505], [2.20975, 2.976291, 18.082325], [1.069119, 1.764897, 4.453032], [1.068985, 1.7568, 12.514371], [1.066444, 1.744618, 20.499611], [3.957852, 1.121702, 3.536114], [3.917485, 1.0917, 11.617749], [3.894828, 1.055799, 19.68977], [1.789104, 4.609754, 4.470775], [1.779515, 4.6053, 12.514371], [1.664528, 4.516737, 20.48223], [4.642995, 3.929433, 3.596686], [4.628015, 3.9402, 11.617749], [4.675062, 3.859633, 19.856407], [5.038857, 5.523445, 6.035929], [5.04282, 5.520173, 14.07707], [3.505003, 2.670677, 6.038255], [3.50268, 2.671673, 14.07707], [3.411716, 2.754345, 22.151101], [0.030644, -0.029299, -0.056722], [0.0, 0.0, 8.04404], [-0.011458, -0.009349, 16.077457], [2.8485, 2.8485, 8.04404], [2.859288, 2.8608, 16.089317], [-0.005854, -0.010255, 4.021156], [0.0, 0.0, 12.06606], [0.024525, 0.01899, 20.124429], [2.8697, 2.854785, 4.032698], [2.8485, 2.8485, 12.06606], [2.792445, 2.850813, 20.117766], [2.864066, 5.512772, 1.965966], [2.891847, 5.49618, 10.05505], [2.87823, 5.535451, 18.113769], [5.654237, 2.592534, 2.033355], [5.653653, 2.64768, 10.05505], [5.697573, 2.611015, 18.117844], [2.799867, 0.195883, 6.040124], [2.805153, 0.20082, 14.07707], [0.044918, 3.04767, 6.020514], [0.043347, 3.04932, 14.07707], [-0.052787, 3.178756, 21.930546], [1.196516, 1.674951, 23.790054], [1.164706, 1.685127, 32.319064], [1.160637, 1.688596, 40.731858], [3.98614, 1.146311, 24.509924], [3.967157, 1.121421, 32.833847], [3.966959, 1.125825, 41.244386], [3.956231, 1.126017, 0.408101], [1.703963, 4.552908, 23.981297], [1.729843, 4.575579, 32.430965], [1.729764, 4.578297, 40.837764], [4.512816, 4.048127, 24.580247], [4.532294, 4.011873, 32.945748], [4.527291, 4.014067, 41.356963], [4.580086, 3.961442, 0.435862], [0.373942, 0.061005, 26.330014], [0.333418, 0.093389, 34.734665], [0.337554, 0.105751, 43.144063], [2.495377, 2.892129, 26.324865], [2.500872, 2.880104, 34.734665], [2.48872, 2.88189, 43.140482], [1.187287, 1.670433, 28.766792], [1.164706, 1.685127, 37.150266], [1.174899, 1.679088, 45.57034], [3.984942, 1.133055, 28.219178], [3.967157, 1.121421, 36.635483], [3.971806, 1.137829, 45.010826], [1.728904, 4.567714, 28.648098], [1.729843, 4.575579, 37.038365], [1.716737, 4.565591, 45.460612], [4.530306, 4.022199, 28.098185], [4.532294, 4.011873, 36.523583], [4.50776, 4.031855, 44.914808], [5.260955, 5.487678, 22.167513], [5.360758, 5.595455, 30.530615], [5.363582, 5.603611, 38.939184], [5.319873, 5.658652, 47.342398], [3.206247, 2.8206, 30.531652], [3.196128, 2.816896, 38.939184], [3.218869, 2.77135, 47.353213], [0.002537, 0.045525, 24.242727], [0.0, 0.0, 32.632406], [-0.000422, -0.001727, 41.048093], [2.84851, 2.857204, 24.228756], [2.8485, 2.8485, 32.632406], [2.845734, 2.849653, 41.035286], [2.812394, 2.865952, -0.045945], [0.011291, 0.011945, 28.426244], [0.0, 0.0, 36.836924], [-0.01356, -0.005336, 45.269152], [2.843398, 2.848225, 28.426132], [2.8485, 2.8485, 36.836924], [2.849098, 2.85169, 45.222678], [2.891495, 5.543595, 26.341145], [2.877508, 5.552031, 34.734665], [2.873119, 5.552255, 43.136386], [-0.025205, 2.807891, 26.313365], [0.017685, 2.739993, 34.734665], [0.008623, 2.723343, 43.137607], [2.789669, 0.211266, 22.15524], [2.821943, 0.148452, 30.532459], [2.819492, 0.144969, 38.939184], [2.809964, 0.166473, 47.305056], [5.68078, 2.967762, 30.533325], [5.679315, 2.957007, 38.939184], [5.706949, 2.917137, 47.346961]]}}, "run_times": ["r²SCAN relaxation of a strained layer in the DFT code, 4 runs (20 atoms): 30 to 75 s each on 16 vCPUs (AMD EPYC, Intel Xeon).", "r²SCAN bands and permittivity of a strained layer in the DFT code, 2 runs (20 atoms): 56 to 215 s each on 16 vCPUs (AMD EPYC, Intel Xeon).", "r²SCAN, HSE06, dielectric-dependent hybrid and spin–orbit levels of a strained layer in the DFT code, 2 runs (20 atoms): 218 to 326 s each on 16 vCPUs (Intel Xeon).", "r²SCAN relaxation of the superlattice (120 atoms): 353 s on 16 vCPUs (Intel Xeon)."]}